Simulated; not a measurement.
{"material": "amorphous In₁₈Te₇₀Se₁₂", "nominal_atomic_percent": {"In": 18.0, "Se": 12.0, "Te": 70.0}, "how_its_cells_were_made": "A learned potential (a NEP) cooled 6 melts of about 100 atoms (starting temperature 1200 K) at 0.7 K/ps, under 0.3 GPa, and another, PET-MAD, annealed them. VASP, in r²SCAN+rVV10 without spin, then relaxed each glass's atoms and volume at 0 K. The melts were cooled under a load, which was chosen to bring six trial glasses near their measured densities. So fast a quench leaves more disorder than a real glass has, and the composition may really crystallise or unmix.", "cell": "Number 4 of 6. One cell's values scatter about the glass's.", "atoms_in_the_cell": {"In": 18, "Se": 12, "Te": 70}, "structure": {"method": "A learned potential's quench, last relaxed in r²SCAN+rVV10 by our DFT code.", "cubic_cell_side_angstrom": 15.085, "positions_angstrom": {"In": [[11.24, 6.2, 6.99], [5.46, 1.38, 7.97], [2.09, 13.97, 0.21], [1.95, 10.32, 2.32], [9.11, 13.51, 9.22], [0.86, 4.72, 6.48], [8.39, 13.83, 13.48], [7.9, 4.96, 9.4], [10.77, 12.81, 5.76], [1.55, 5.55, 9.96], [7.92, 5.14, 14.09], [10.14, 8.83, 4.88], [11.37, 2.92, 11.08], [1.77, 8.92, 8.71], [7.35, 1.52, 11.39], [5.16, 12.0, 0.64], [10.85, 10.23, 8.37], [4.86, 1.02, 14.7]], "Se": [[9.01, 10.86, 5.99], [6.55, 14.77, 9.66], [3.05, 4.39, 8.05], [4.42, 14.38, 1.61], [2.59, 11.42, 14.97], [9.63, 6.92, 8.88], [9.71, 14.87, 11.44], [10.65, 1.78, 8.81], [8.85, 3.73, 11.58], [7.34, 1.2, 14.04], [0.12, 6.79, 8.07], [12.19, 8.7, 6.53]], "Te": [[14.26, 2.02, 14.72], [13.27, 8.08, 2.47], [2.75, 0.38, 13.02], [6.99, 3.56, 7.19], [14.64, 12.46, 5.58], [4.2, 3.73, 0.22], [6.23, 12.06, 13.13], [0.73, 5.43, 0.69], [5.53, 7.54, 2.07], [12.57, 12.57, 3.68], [4.22, 10.49, 9.97], [12.79, 5.26, 10.54], [3.08, 9.4, 6.09], [2.25, 7.89, 11.33], [4.91, 2.99, 11.15], [9.71, 11.42, 14.72], [6.49, 7.02, 10.76], [8.21, 7.96, 13.82], [1.64, 1.51, 5.61], [10.36, 0.14, 0.26], [6.56, 4.51, 1.52], [11.91, 1.58, 3.59], [4.78, 0.18, 5.43], [14.16, 10.24, 0.97], [8.76, 10.87, 10.14], [4.74, 6.64, 5.07], [11.78, 6.8, 14.28], [2.05, 7.83, 0.12], [8.97, 14.91, 6.45], [5.56, 8.23, 14.39], [10.82, 6.95, 11.59], [5.15, 5.23, 12.77], [14.46, 5.17, 13.31], [1.52, 12.96, 3.68], [9.27, 2.6, 3.54], [0.06, 9.0, 13.67], [6.95, 13.51, 5.19], [12.42, 0.93, 12.82], [8.83, 6.33, 5.37], [14.96, 10.97, 8.86], [13.15, 9.33, 10.15], [3.5, 12.32, 6.0], [14.25, 2.85, 8.26], [1.09, 3.53, 11.78], [0.87, 8.8, 4.61], [12.49, 11.27, 12.14], [13.29, 3.67, 2.66], [6.61, 8.98, 7.12], [13.48, 5.4, 4.9], [14.75, 14.72, 10.86], [11.94, 12.93, 8.3], [3.9, 3.13, 4.11], [4.84, 10.24, 2.93], [14.67, 14.84, 1.27], [1.82, 13.85, 9.2], [14.93, 12.45, 12.43], [3.61, 12.96, 11.28], [10.56, 8.54, 2.15], [2.63, 1.75, 8.69], [5.67, 11.63, 7.88], [9.72, 5.29, 2.72], [11.77, 3.29, 7.04], [12.01, 12.98, 0.33], [2.42, 5.62, 4.06], [10.61, 4.4, 14.94], [1.87, 1.85, 2.7], [14.42, 0.22, 6.78], [5.06, 6.99, 8.2], [8.6, 14.69, 2.39], [8.22, 11.85, 1.91]]}}, "density": {"method": "The volume that VASP's r²SCAN+rVV10 gave after the learned potential's quench.", "known_error": "It was about 4% under the measured density in 32 chalcogenide glasses and films.", "g_per_cm3": 5.78}, "thermal_conductivity": {"method": "Calculated by the harmonic theory of Allen and Feldman, in r²SCAN+rVV10 without spin, by our plane-wave PAW DFT code. That relaxed the cell's atoms again at its volume, to 0.003 eV/Å, and found its force constants by perturbation theory, at 300 eV and Γ. They were interpolated to 4×4×4 wavevectors. The long-ranged forces of the Born charges are left out in this cell, and the levels there are smeared by 0.05 eV. A mode's diffusivity sums its couplings to the others by the heat flux, and we gave that sum's delta function a Gaussian's standard deviation of 0.28 meV, which is four spacings of the lower half of the modes. The modes have Bose–Einstein statistics, and the structure is frozen at every temperature. Anharmonicity, the long free paths of sound waves, any electrons' heat and a film's interfaces are left out.", "known_error": "It usually reads low, and it failed its check on changes. For about 35 chalcogenide glasses and films at room temperature, it gave a median of about 0.75 of the measured value, and 0.6 to 1.15 for eight in ten. Most bulk selenides read about 0.7, as did Ge₂Sb₂Te₅, the best-measured film, while one laboratory's films and two Te-rich glasses mostly read high. It followed the changes among bulk Ge–Ga–Se glasses, but among like tellurides it did worse than assuming none. Other temperatures are unchecked, and many such glasses soften or crystallise below 600 K.", "cautions": ["Some of these results are doubtful; see the notes after them."], "at_300_k_w_per_m_k": 0.14, "along_x_y_and_z_at_300_k_w_per_m_k": [0.132, 0.15, 0.14], "by_temperature_w_per_m_k": {"100 K": 0.132, "150 K": 0.137, "200 K": 0.139, "250 K": 0.14, "300 K": 0.14, "400 K": 0.141, "500 K": 0.141, "600 K": 0.141}, "notes_on_the_results": {"cautions": ["In this cell, some interpolated modes away from Γ are imaginary, and are left out.", "Its response to a field was very uneven, or off by over 10% by the program's estimate, so it was run again without the field."]}}, "run_times": ["r²SCAN+rVV10 relaxation, perturbation theory with a field and Allen–Feldman sums in our DFT code (100 atoms): 3,352 s on 16 vCPUs (AMD EPYC).", "r²SCAN+rVV10 relaxation, perturbation theory and Allen–Feldman sums in our DFT code (100 atoms): 3,100 s on 16 vCPUs (AMD EPYC)."]}